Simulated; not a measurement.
{"formula": "BiSbTe3", "space_group": "P2/m", "property": "a dopant's or impurity's charge states, levels and formation energy", "of": {"defect": "interstitial Co"}, "series": ["Guests between the atoms in BiSbTe3 (P2/m)", "Co between the atoms in different crystals"], "results": {"r²SCAN+rVV10": {"method": {"name": "r²SCAN+rVV10 supercell at one k-point, searched from several starting structures in PBEsol, corrected for its size, and set against HSE06's band edges, with the energies of the states that are stable or nearly so from a larger supercell of 100 atoms at four k-points", "program": "VASP 6.6.1 for the supercells and the alignment of the band edges, and our DFT code for the host's permittivities, gap in HSE06 and competing phases, with our own scripts for the search, the relaxations and the size correction", "known_error": "As it's run here, against 10 measured levels of interstitials (all in Si or Ge), this method was 0.08 eV off on average, or 7% of the gap (18% at worst), where guessing mid-gap is 27% off. Any that it didn't find in the gap (2) count as at its edge. That passed our mark. For impurities of all sorts it missed our pass mark in Ge, since it lacked over a fifth of the levels and it often mistook the change from one guest to another: 29 levels were 24% of the gap off on average, and mostly too high. The tests of the method as it's run here weren't blind: the calculation, and our rules for which values count, were refined after results on those cases had been seen, though nothing was fitted to them. Formation energies were checked only for 8 interstitial 3d metals in Si, and were 0.43 eV (16%) from measured ones on average, and mostly too low.", "formation_energies": "They are VASP's, all lowered by 0.04 eV, which is our DFT code's difference from it on single points at a charge of +1, each with its own elements. That is because VASP's PAW files here are lighter."}, "values": {"host_band_gap_in_HSE06_eV": 0.6, "stable_charges": [2, 1, 0], "further_charges_may_be_stable": true, "transition_levels": [{"charges": "+2/+1", "above_valence_band_eV": 0.08, "below_conduction_band_eV": 0.53}, {"charges": "+1/0", "above_valence_band_eV": null, "below_conduction_band_eV": null}], "formation_energy_with_fermi_level_at_valence_band_top_eV": {"+2": 0.98, "+1": 1.05, "0": null, "-1": 2.29}, "formation_energy_with_fermi_level_in_mid_gap_eV": 1.36, "growth_for_these_energies": {"favours_the_defect": "most", "chemical_potentials_from_elements_at_0_K_eV": {"Co": -0.37}, "in_equilibrium_with": ["solid Sb₂Te₃ from the Materials Project", "solid CoTe₂ from the Materials Project", "solid CoSbTe (structure by analogy)"]}, "unpaired_electrons": {"+2": 3, "+1": 2}}, "bader_charges": {"method": "Bader's partition of r²SCAN+rVV10's density in our DFT code, on VASP's structures and spins, in units of e. They are usually much smaller than formal charges.", "by_the_cell's_charge": {"+2": {"guest": 0.48, "nearest_neighbours": [{"element": "Te", "count": 4, "mean_charge": -0.42, "in_the_perfect_crystal": -0.39}]}, "+1": {"guest": 0.42, "nearest_neighbours": [{"element": "Sb", "count": 1, "mean_charge": 0.57, "in_the_perfect_crystal": 0.6}, {"element": "Te", "count": 6, "mean_charge": -0.41, "in_the_perfect_crystal": -0.38}]}}}, "second_code": {"method": "Our DFT code repeated the stable states in r²SCAN+rVV10 as single points on VASP's structures and spins, with its own PAW files and its own energies of the elements. It then searched each for a lower electronic state, with the spin free and the atoms held. The structures, the band edges, any change in a larger supercell and any hydrogen-like estimate are taken from the first calculation, so those aren't checked.", "levels_above_valence_band": {"(+2/+1)": {"VASP_eV": 0.08, "dft_eV": 0.09, "difference_as_percent_of_the_gap": 1.5}}, "formation_energy_from_the_elements_in_mid_gap": {"VASP_eV": 1.02, "dft_eV": 0.98, "difference_as_percent": -3.5}, "search_by_charge": {"+2": "It found no state more than 0.05 eV lower.", "+1": "It found no state more than 0.05 eV lower."}}}, "HSE06": {"method": {"name": "HSE06 supercell at one k-point, with the atoms relaxed from where r²SCAN+rVV10 left them after a search in PBEsol, and corrected for its size, with r²SCAN+rVV10's changes of energy in a larger supercell of 100 atoms at four k-points", "program": "Our DFT code, after the semilocal runs in VASP 6.6.1, with our own scripts for the search, the relaxations and the size correction", "known_error": "As it's run here, against 9 measured levels of interstitials (all in Si or Ge), this method was 0.13 eV off on average, or 12% of the gap (28% at worst), where guessing mid-gap is 26% off. Any that it didn't find in the gap (2) count as at its edge. That missed our pass mark, since it lacked over a fifth of the levels. It gave no value for 1 more. For impurities of all sorts it missed our pass mark in Ge, since it lacked over a fifth of the levels and it often mistook the change from one guest to another: 30 levels were 24% of the gap off on average, and mostly too high. The tests of the method as it's run here weren't blind: the calculation, and our rules for which values count, were refined after results on those cases had been seen, though nothing was fitted to them."}, "values": {"host_band_gap_eV": 0.63, "stable_charges": [2, 1, 0], "further_charges_may_be_stable": true, "transition_levels": [{"charges": "+2/+1", "above_valence_band_eV": 0.26, "below_conduction_band_eV": 0.38}, {"charges": "+1/0", "above_valence_band_eV": null, "below_conduction_band_eV": null}], "capture_of_a_carrier": {"check_of_the_relaxation_energy": {"method": "r²SCAN+rVV10 in VASP, on its own structures, corrected for each cell's size", "in_the_first_supercell_at_one_k_point_eV": 0.26, "in_100_atoms_with_four_k_points_eV": 0.29}, "charge_before": 2, "captures": "electron", "zero_phonon_line_eV": 0.38, "relaxation_energy_eV": 0.36, "mean_phonon_energy_meV": null, "huang_rhys_factor": null, "classical_barrier_to_nonradiative_capture_eV": null, "emission_peak_if_radiative_eV": null, "emission_width_at_300_K_eV": null}}}, "DD-RSH-CAM": {"method": {"name": "DD-RSH-CAM supercell at one k-point, with the atoms relaxed from where r²SCAN+rVV10 left them after a search in PBEsol, and also from where the other hybrid did, and corrected for its size, with r²SCAN+rVV10's changes of energy in a larger supercell of 100 atoms at four k-points", "program": "Our DFT code, after the semilocal runs in VASP 6.6.1, with our own scripts for the search, the relaxations and the size correction", "known_error": "As it's run here, against 9 measured levels of interstitials (all in Si or Ge), this method was 0.23 eV off on average, or 20% of the gap (54% at worst), and mostly too high, where guessing mid-gap is 26% off. Any that it didn't find in the gap (2) count as at its edge. That missed our pass mark, since it lacked over a fifth of the levels. It gave no value for 1 more. For impurities of all sorts it missed our pass mark in Ge, since it lacked over a fifth of the levels and it often mistook the change from one guest to another: 30 levels were 23% of the gap off on average, and mostly too high. The tests of the method as it's run here weren't blind: the calculation, and our rules for which values count, were refined after results on those cases had been seen, though nothing was fitted to them."}, "values": {"host_band_gap_eV": 0.47, "stable_charges": [2, 1, 0], "further_charges_may_be_stable": true, "transition_levels": [{"charges": "+2/+1", "above_valence_band_eV": 0.44, "below_conduction_band_eV": 0.03, "doubt": "One of its states may have a widely spread carrier, so it is less sure"}, {"charges": "+1/0", "above_valence_band_eV": null, "below_conduction_band_eV": null}]}}}, "formation_energy_from_the_elements_in_mid_gap": {"about": "The guest comes from its element at 0 K, and any atom that it replaces returns to its own, so no compound limits their chemical potentials. The Fermi level is in the middle of HSE06's gap, and each method has its own lowest charge there. The elements have r²SCAN's structures and magnetic orders in each method, but for weak moments and moves worth under 0.05 eV, and any change that r²SCAN found in a larger supercell is added in each. Unless it's noted otherwise, the r²SCAN and rev-vdW-DF2 values are VASP's, shifted by our DFT code's difference from it on single points in r²SCAN. The HSE06 value comes from the same code and supercells as its levels, with no dispersion forces. The rev-vdW-DF2 value comes from single points in VASP on r²SCAN's structures and spins, at each charge within 0.5 eV of the lowest in r²SCAN. HSE06's and rev-vdW-DF2's formation energies haven't been checked against measurements. The charge in mid-gap is +1 in r²SCAN+rVV10, 0 in rev-vdW-DF2.", "r²SCAN+rVV10": {"program": "VASP, shifted towards our DFT code", "charge": 1, "energy_eV": 0.98}, "HSE06": {"no_value": "It isn't settled in this method."}, "rev-vdW-DF2": {"program": "VASP, shifted towards our DFT code", "charge": 0, "energy_eV": 1.25}, "agreement": {"on_the_sign": "they agree", "spread_eV": 0.27, "spread_as_percent_of_the_mean_size": 24}}, "explaining_quantities": {"about": "These are for the first supercell, and the charges that came out stable, except those whose energy is only an estimate. Each functional relaxes from the last one's structure, and stops once it's predicted to gain under 8 meV more (16 in r²SCAN, after its first step), so distances may be a few hundredths of an Å off its own minimum, or still the last one's. One k-point can split bonds that should be equal, by as much as 6% for a soft centre in a narrow gap, and so a splitting of that size doesn't show a real distortion. A guest's move off its site may be false too. Orbitals are Kohn–Sham ones at the supercell's one k-point, which misses the band edges, and count from that functional's own valence-band top with no correction for the cell's charge, so they aren't transition levels. The nearest atoms needn't all be bonded.", "host_band_edges_on_r²SCAN+rVV10's_structure_with_the_mean_potentials_aligned": {"r²SCAN+rVV10": {"valence_band_top_eV": 0.0, "conduction_band_bottom_eV": 0.44}, "HSE06": {"valence_band_top_eV": -0.16, "conduction_band_bottom_eV": 0.44}}, "host_static_permittivity_in_r²SCAN_principal_values": [27.1, 157.0, 159.9], "r²SCAN+rVV10": {"moments_and_shares": "within VASP's atomic spheres", "by_charge": {"+2": {"nearest_atoms_Å": {"Te": [2.52, 2.56, 2.58, 2.61]}, "largest_move_of_a_host_atom_Å": 0.28, "the_cell's_moment_μB": 3, "moment_on_the_guest_μB": 2.15, "highest_filled_orbital": {"eV": -0.2, "percent_on_the_guest": 4}, "lowest_empty_orbital": {"eV": 0.34, "percent_on_the_guest": 52}}, "+1": {"nearest_atoms_Å": {"Te": [2.76, 2.77, 2.78, 2.8, 2.92, 2.94], "Sb": [2.91]}, "largest_move_of_a_host_atom_Å": 0.17, "the_cell's_moment_μB": 2, "moment_on_the_guest_μB": 1.81, "highest_filled_orbital": {"eV": -0.2, "percent_on_the_guest": 14}, "lowest_empty_orbital": {"eV": 0.63, "percent_on_the_guest": 2}}}}, "HSE06": {"moments_and_shares": "Hirshfeld's and Voronoi's, in our DFT code", "by_charge": {"+2": {"nearest_atoms_Å": {"Te": [2.54, 2.62, 2.62, 2.66]}, "largest_move_of_a_host_atom_Å": 0.38, "the_cell's_moment_μB": 3, "moment_on_the_guest_μB": 2.49, "highest_filled_orbital": {"eV": -0.22, "percent_on_the_guest": 1}, "lowest_empty_orbital": {"eV": 0.87, "percent_on_the_guest": 6}}, "+1": {"nearest_atoms_Å": {"Te": [2.77, 2.81, 2.81, 2.85, 2.96, 2.98], "Sb": [2.92]}, "largest_move_of_a_host_atom_Å": 0.13, "the_cell's_moment_μB": 2, "moment_on_the_guest_μB": 1.88, "highest_filled_orbital": {"eV": -0.21, "percent_on_the_guest": 1}, "lowest_empty_orbital": {"eV": 0.9, "percent_on_the_guest": 2}}}}, "DD-RSH-CAM": {"moments_and_shares": "Hirshfeld's and Voronoi's, in our DFT code", "by_charge": {"+2": {"nearest_atoms_Å": {"Te": [2.59, 2.67, 2.68, 2.71]}, "largest_move_of_a_host_atom_Å": 0.47, "the_cell's_moment_μB": 3, "moment_on_the_guest_μB": 2.78, "highest_filled_orbital": {"eV": -0.26, "percent_on_the_guest": 1}, "lowest_empty_orbital": {"eV": 0.71, "percent_on_the_guest": 1}}, "+1": {"nearest_atoms_Å": {"Te": [2.83, 2.86, 2.86, 2.88, 2.93, 3.01], "Sb": [3.3, 3.52]}, "largest_move_of_a_host_atom_Å": 0.22, "the_cell's_moment_μB": 2, "moment_on_the_guest_μB": 2.76, "highest_filled_orbital": {"eV": 0.47, "percent_on_the_guest": 3}, "lowest_empty_orbital": {"eV": 0.68, "percent_on_the_guest": 2}}}}}, "structure": {"host": {"relaxed_in": "r²SCAN+rVV10", "relaxed_by": "our DFT code", "cell": {"a": 7.526, "b": 4.339, "c": 10.692, "beta": 103.61}, "sites": [["Bi", "2m", 0.3967, 0, 0.1951], ["Sb", "2n", 0.1013, 0.5, 0.8084], ["Te", "1a", 0, 0, 0], ["Te", "1e", 0.5, 0.5, 0], ["Te", "2m", 0.2064, 0, 0.646], ["Te", "2n", 0.2771, 0.5, 0.3604]], "starting_structure": "an ordered model of a disordered alloy, made by putting other elements into a structure from the Materials Project or the Crystallography Open Database and relaxing it with the learned potential PET-OMat"}, "defect_in_r²SCAN+rVV10": {"supercell_vectors_Å": [[-7.526, 8.678, 0.004], [5.016, 4.339, 10.388], [2.51, 8.678, -10.393]], "the_16_nearest_atoms_from_the_guest_by_charge_Å": {"+2": [["Te", 0.02, 0.06, 2.52], ["Te", 1.36, -2.07, -0.67], ["Te", 1.31, 2.11, -0.68], ["Te", -2.55, 0.08, -0.59], ["Bi", -1.26, -2.09, -2.35], ["Bi", -1.25, 2.24, -2.36], ["Sb", 2.54, 0.05, -2.5], ["Te", -0.01, 0.05, -4.4], ["Sb", 2.63, 0.08, 3.99], ["Te", 3.67, -2.07, 2.27], ["Bi", -1.35, -2.2, 4.07], ["Te", 0.0, -4.28, 2.24], ["Te", 3.68, 2.22, 2.27], ["Bi", -1.31, 2.33, 4.09], ["Te", 0.02, 4.39, 2.24], ["Te", -3.85, -2.09, 2.32]], "+1": [["Te", 2.47, 0.05, -1.21], ["Te", -1.21, 2.14, -1.27], ["Te", -1.22, -2.15, -1.28], ["Te", 1.07, -1.96, 1.68], ["Sb", -0.02, 0.04, -2.91], ["Te", -2.42, 0.03, 1.63], ["Te", 1.09, 2.11, 1.72], ["Sb", -0.05, 0.05, 3.52], ["Te", 2.45, -4.31, -1.26], ["Te", 2.45, 4.39, -1.23], ["Sb", 0.04, -4.29, -2.99], ["Te", -5.12, 0.05, -1.24], ["Bi", 3.74, -2.16, -3.03], ["Te", -2.53, -4.35, 1.61], ["Bi", 3.71, 2.26, -3.03], ["Bi", -3.86, -2.1, -2.98]]}}}, "notes": {"on all the methods": ["Charges from +3 to −1 were calculated, in a supercell of 50 atoms whose images lie 11.5 Å apart. There, at one mean-value k-point, away from Γ, VASP relaxed 190 defect structures with PBEsol, and then, with r²SCAN+rVV10, the best at each charge that the defect held. A relaxation stops, often at its first step in the second functional, once it is predicted to gain under 4 meV more in the first or 8 meV in the second (16 after its first step), and that gain is counted. One that runs out of steps may have up to 50 meV left. The size correction (after Kumagai and Oba) uses a static permittivity of 27 to 160 by axis. Across a direct gap of only 0.47 eV that permittivity may be too large, and so the correction too small. It may also be unconverged. Of the structures in PBEsol, 120 began from random places, at charges of +3, +2, +1, 0 and −1, and nine of these came to no usable end. An earlier best structure at each such charge was also relaxed further in PBEsol, towards a tolerance of 0.2 meV. Where PBEsol left other forms near the best there, the lowest few were relaxed in r²SCAN+rVV10 too. Last, eight in PBEsol began from the best structure of a nearby charge. That stage, with its finds carried to nearby charges, lowered the first supercell's own state by 0.13 eV at +1. Since the first supercell's size can decide between close structures, two more of them, at a charge of +2, were relaxed in r²SCAN+rVV10 in a larger one too. No clearly lower state came of that.", "Only its likeliest places and some random ones were calculated, so a lower one may have been missed.", "A guest that takes a host atom's site, and leaves that atom between the others, can count as this defect too, but the search often misses such forms. The values aren't compared with those of the two as separate defects, which may cost less.", "Only the nearest neighbours are listed, so longer bonds may be left out.", "Every value leaves out spin–orbit coupling, which in r²SCAN+rVV10 narrows the host's gap by 0.35 eV (78%).", "The host was relaxed with its symmetry kept. On a coarser k-mesh that both codes took, VASP's gap with the supercell's PAW files differs from our DFT code's in HSE06 by −0.069 eV (−11.4%), and in DD-RSH-CAM by −0.055 eV (−11.9%). The conduction-band bottom is set by our DFT code's gap, so depths below it from VASP's cells would change by as much against VASP's own.", "DD-RSH-CAM's share of exact exchange comes from the electronic permittivity in r²SCAN, and wasn't made self-consistent. Fitted to the screening in the random-phase approximation on r²SCAN's bands, its inverse range is 1.17 Å⁻¹.", "Spin–orbit coupling closes the host's gap in r²SCAN, or nearly does, and may invert its bands, so that gap's change may understate how far the edges move.", "The search can still miss a lower structure. In 91 settled defects of a random sample, twelve further random starting structures at each charge that they held lowered the least energy at some Fermi level by over 0.1 eV in 11, in r²SCAN's first supercell. The median of those falls was 0.4 eV (17% of the gap), and the largest 1.9 eV. Counting unstable charges too, 27 of 424 states fell by over 0.1 eV. This record's search had one more round than was tested there, and how often that still misses a structure wasn't measured.", "At a charge of +1, the search's last stage replaced its earlier state, for a gain of under 0.5 eV. That earlier state could still be the lower in a larger supercell or a hybrid.", "To scale any error here, 0.1 eV is 17% of this crystal's gap in HSE06. The tests and other runs of ours that the methods' notes cite mostly used earlier builds of the programs."], "on r²SCAN+rVV10": ["Aligned by the mean electrostatic potential, HSE06's valence-band top lies 0.16 eV below r²SCAN+rVV10's, and its conduction-band bottom 0.01 eV above r²SCAN+rVV10's, whose gap is 0.44 eV with the supercell's settings. Unless it is said below, a deep level stays put while those edges move, so its depth changes by that edge's shift.", "With r²SCAN+rVV10, VASP also relaxed the states that are stable or nearly so in a larger supercell, of 100 atoms whose images lie 15.1 Å apart, and corrected them likewise. That changed their energies by +0.02 eV at +2, 0.00 eV at +1, 0.00 eV at 0 and +0.09 eV at −1. In that cell they and the perfect crystal were last relaxed with four k-points in place of one, which by itself changed their energies by up to 0.04 eV. The results include those changes, while the structures are the first cell's. Any other charge takes the change of the nearest one that was repeated. Counting from the valence-band top, the first cell alone gave (+2/+1) at 0.10 eV; (+1/−1) unsettled at 0.58 eV.", "The level (+1/0) isn't given: a further electron may well be held like the one before it, but this method can't show how deeply. It isn't known whether the defect can turn negative.", "At a charge of +2, with three unpaired electrons and 82% of the atoms' spin on one Co, it has 4 Te at 2.52 to 2.61 Å. At a charge of +1, with two unpaired electrons and 89% of the atoms' spin on one Co, it has 6 Te at 2.76 to 2.94 Å and 1 Sb at 2.91 Å.", "At a charge of −1 it or the atoms near it can rearrange, but the best such structure that was found misses being stable by 0.03 eV where it comes nearest: it has 2 Sb at 2.38 to 2.64 Å, 3 Te at 2.54 to 2.61 Å and 1 Bi at 2.76 Å.", "These energies put the crystal 2 meV per atom above its competing phases of other formulas, which is within the functional's error, so it is taken as level with them, which narrows the chemical potentials' range or fixes them. From its element at 0 K, whatever else that would form, it costs 0.37 eV less.", "Where Co has a partly filled d or f shell, its levels are less sure, since r²SCAN misplaces such a shell. That near the valence-band top, and at so high a charge, (+2/+1) may not lie in the gap at all, given the error of the correction for the cell's size.", "These further numbers aren't settled. By r²SCAN+rVV10's own states, at +3, +2, +1, 0 and −1, (+1/0) lies 0.10 eV inside the conduction band.", "These numbers aren't settled, and are only for information. With the Fermi level at the valence-band top, the formation energy came out at 1.66 eV or less at a charge of 0. A bound isn't a run's energy, but that of the next charge with a weakly bound carrier added.", "At a charge of +3, where it isn't stable, the last carriers may be the band's own, which only so small a cell holds near the defect. The level (+2/+1) lies inside r²SCAN's own valence band, and would leave the gap if it moved with that edge to HSE06's.", "The chemical potentials rest on energies at 0 K in r²SCAN+rVV10, by our DFT code, of the elements, the host and any competing phases, each relaxed within its symmetry and searched for lower magnetic states in small cells. Those phases were picked from lists of known and predicted crystals by earlier calculations and learned potentials' estimates, so one may have been missed. Unmeasured cells that seem to be only the host with a little of the guest weren't counted.", "The potentials depend on a compound of which our lists have no measured structure. If it isn't really so stable, the defect would usually cost less."], "on HSE06": ["Our DFT code then relaxed the perfect cell and six of the defect's structures in HSE06, on the same lattice but without dispersion forces. The perfect cell's atoms moved by up to 0.05 Å, which gained 0.05 eV, and the defect's structures were given the same moves beforehand. The valence-band top and the gap of 0.63 eV are HSE06's by our DFT code for the crystal's own cell, whose atoms were relaxed likewise, but on a k-mesh and with its symmetry kept. That widened the gap by 0.03 eV.", "At each structure's end our DFT code searched for a lower electronic state, with the net spin free. The atoms were held in that search, so it can miss a state that is lower only once they have moved. At a charge of +3 it found a state 0.71 eV lower, with a net moment of 2.0 μB, which isn't counted, since a carrier is in a band or a wide orbital there, which gains too much by exchange with itself in so small a cell. At a charge of −1 the state that counts is that search's, with opposed moments and no net spin, and lies 0.30 eV below the state with no net spin from which the search began, which is part of its gain on relaxing.", "With r²SCAN+rVV10, VASP also relaxed the states that are stable or nearly so in a larger supercell, of 100 atoms whose images lie 15.1 Å apart, and corrected them likewise. That changed their energies by +0.02 eV at +2, 0.00 eV at +1, 0.00 eV at 0 and +0.09 eV at −1. In that cell they and the perfect crystal were last relaxed with four k-points in place of one, which by itself changed their energies by up to 0.04 eV. HSE06 wasn't run in that cell, and its energies at those charges are given the same changes. Any other charge takes the change of the nearest one that was repeated.", "As the Fermi level rises through the gap, the defect's charge goes from +2 to +1, then 0. (+2/+1) lies 0.26 eV above the valence-band top and 0.38 eV below the conduction-band bottom. (+1/0) isn't settled: at a charge of 0, a further electron may well be held like the one before it, but this method can't show by how much. It isn't known whether the defect can turn negative.", "Counting from the valence-band top, the study from r²SCAN+rVV10's energies, in HSE06's gap of 0.60 eV on r²SCAN's structure, has (+2/+1) at 0.08 eV; (+1/0) not settled.", "At a charge of +2, with three unpaired electrons and 83% of the atoms' spin on one Co, it has 4 Te at 2.54 to 2.66 Å. At a charge of +1, with two unpaired electrons and 89% of the atoms' spin on one Co, it has 6 Te at 2.77 to 2.98 Å and 1 Sb at 2.92 Å.", "At a charge of −1 it can rearrange, but the best such structure that was found misses being stable by 0.78 eV where it comes nearest: it has 2 Sb at 2.54 to 2.70 Å, 3 Te at 2.55 to 2.67 Å and 1 Bi at 2.83 Å.", "The defect's own relaxation in HSE06 gained 0.07 eV at +3, 0.06 eV at +2, 0.02 eV at +1, 0.30 eV at 0 and 0.33 eV at −1.", "At a charge of +2 the defect can capture an electron from the conduction-band bottom, which frees 0.38 eV. The atoms then rearrange, by 21.6 amu^½ Å in mass-weighted distance, and give 0.36 eV to phonons, so the emission peaks at 0.02 eV. Of that relaxation, 0.03 eV is the correction for the cell's size, mostly for the ions' polarisation beyond it. The motion and its forces are only those within the cell. An atom moves by 1.5 Å or more, even to the nearest copy of the final structure. Any error in HSE06's gap passes into these energies. One pair of parabolas doesn't describe so long a move, so the phonons' energy, the Huang–Rhys factor and the barrier can't be trusted. This isn't the light of a transition within Co's own d or f shells, which wasn't calculated. By these energies so much of what the capture frees goes to phonons that it would hardly give light, so its peak and width are only for information. This hybrid's light, as it's calculated here, wasn't checked against measurement.", "Where Co has a partly filled d or f shell, its levels are less sure, since its starting structures and spins come from semilocal functionals, and a hybrid too can misplace such a shell. That near the valence-band top, and at so high a charge, (+2/+1) may not lie in the gap at all, given the error of the correction for the cell's size.", "These further numbers aren't settled. By HSE06's own states, at +3, +2, +1, 0 and −1, (+1/0) lies 0.24 eV inside the conduction band."], "on DD-RSH-CAM": ["Our DFT code then relaxed the perfect cell and eight of the defect's structures in DD-RSH-CAM, on the same lattice but without dispersion forces. The perfect cell's atoms moved by up to 0.02 Å, which gained 0.00 eV, and the defect's structures were given the same moves beforehand. The valence-band top and the gap of 0.47 eV are DD-RSH-CAM's by our DFT code for the crystal's own cell, whose atoms were relaxed likewise, but on a k-mesh and with its symmetry kept. That widened the gap by 0.01 eV. DD-RSH-CAM's share of exact exchange falls from 100% at short range to 3% at long range, which is the inverse of the crystal's electronic permittivity, and is half way between at 0.4 Å.", "A carrier is widely spread in the hybrid. Such an electron's level is less sure, and for interstitial 3d metals in Si has come out too shallow.", "At each structure's end our DFT code searched for a lower electronic state, with the net spin free. The atoms were held in that search, so it can miss a state that is lower only once they have moved. At a charge of +3 it found a state 3.07 eV lower, with a net moment of 2.0 μB, which isn't counted, since a carrier is in a band or a wide orbital there, which gains too much by exchange with itself in so small a cell. At a charge of −1 it found a state 2.20 eV lower, with a net moment of 2.0 μB, which isn't counted, since a carrier is in a band or a wide orbital there, which gains too much by exchange with itself in so small a cell.", "At a charge of +1 the defect was also relaxed from the structure and spin that it has in HSE06, which gave no clearly lower state that it holds tightly. At a charge of 0 the defect was also relaxed from the structure and spin that it has in HSE06, which gave no clearly lower state that it holds tightly.", "With r²SCAN+rVV10, VASP also relaxed the states that are stable or nearly so in a larger supercell, of 100 atoms whose images lie 15.1 Å apart, and corrected them likewise. That changed their energies by +0.02 eV at +2, 0.00 eV at +1, 0.00 eV at 0 and +0.09 eV at −1. In that cell they and the perfect crystal were last relaxed with four k-points in place of one, which by itself changed their energies by up to 0.04 eV. DD-RSH-CAM wasn't run in that cell, and its energies at those charges are given the same changes. Any other charge takes the change of the nearest one that was repeated.", "As the Fermi level rises through the gap, the defect's charge goes from +2 to +1, then 0. (+2/+1) lies 0.44 eV above the valence-band top and 0.03 eV below the conduction-band bottom. (+1/0) isn't settled: at a charge of 0, a further electron may well be held like the one before it, but this method can't show by how much. It isn't known whether the defect can turn negative.", "Counting from the valence-band top, the study from r²SCAN+rVV10's energies, in HSE06's gap of 0.6 eV, has (+2/+1) at 0.08 eV; (+1/0) not settled. That puts (+2/+1) 0.53 eV below HSE06's conduction-band bottom.", "At a charge of +2, with three unpaired electrons and 93% of the atoms' spin on one Co, it has 4 Te at 2.59 to 2.71 Å. At a charge of +1, with two unpaired electrons and 78% of the atoms' spin on one Co, it has 6 Te at 2.83 to 3.01 Å and 1 Sb at 3.30 Å.", "The defect's own relaxation in DD-RSH-CAM gained 0.41 eV at +3, 0.17 eV at +2, 0.53 eV at +1, 0.69 eV at 0 and 0.59 eV at −1. At a charge of +1 a carrier has a wide orbital, which in so small a cell gains up to 0.06 eV too much by exchange with itself, so it may be bound that much less.", "Where Co has a partly filled d or f shell, its levels are less sure, since its starting structures and spins come from semilocal functionals, and a hybrid too can misplace such a shell.", "These further numbers aren't settled. By DD-RSH-CAM's own states, at +3, +2, +1, 0 and −1, (+1/0) lies 0.48 eV inside the conduction band. The energy of so spread an electron depends on the cell. At its one k-point, the perfect crystal's lowest empty level lies 0.25 eV above the conduction-band bottom, and the electron gains up to 0.06 eV by exchange with itself."]}, "run_times": ["HSE06 single point, with a search for lower states, in our DFT code, 2 runs (50 to 51 atoms): 541 to 1,305 s each on 8 vCPUs (AMD EPYC, Intel Xeon).", "HSE06 relaxation, with a search for lower states, in our DFT code, 9 runs (50 to 51 atoms): 288 to 7,483 s each on 8 vCPUs (AMD EPYC, Intel Xeon).", "HSE06 band edges of the host in our DFT code, 2 runs (10 atoms): 20 to 28 s each on 16 vCPUs (AMD EPYC).", "HSE06 relaxation of the host's own cell in our DFT code (10 atoms): 47 s on 8 vCPUs (AMD EPYC).", "DD-RSH-CAM single point, with a search for lower states, in our DFT code (50 atoms): 763 s on 8 vCPUs (Intel Xeon).", "DD-RSH-CAM relaxation, with a search for lower states, in our DFT code, 10 runs (50 to 51 atoms): 314 to 23,964 s each on 8 vCPUs (AMD EPYC, Intel Xeon).", "DD-RSH-CAM band edges of the host in our DFT code, 2 runs (10 atoms): 23 to 28 s each on 16 vCPUs (AMD EPYC).", "DD-RSH-CAM relaxation of the host's own cell in our DFT code (10 atoms): 58 s on 8 vCPUs (AMD EPYC).", "HSE06 single point of a reference in our DFT code (2 atoms): 239 s on 8 vCPUs (AMD EPYC).", "r²SCAN+rVV10 single point, with a search for lower states, in our DFT code, 3 runs (50 to 51 atoms): 142 to 454 s each on 8 vCPUs (Intel Xeon).", "r²SCAN+rVV10 single point of a reference in our DFT code (2 atoms): 22 s on 8 vCPUs (AMD EPYC)."]}